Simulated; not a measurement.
{"formula": "Na2Po", "space_group": "Fm-3m", "property": "orbital make-up of the electronic states", "method": {"name": "r²SCAN+rVV10, with Löwdin's projections of the states", "program": "our DFT code", "known_error": "In our tests on 61 crystals, our DFT code and VASP agreed within 0.05 eV on a centre and 1 point on a share nine times in ten, but another choice of orbitals often changes a share by 10 to 60% of itself, and typically moves a centre by 0.1 eV, or by 0.3 for an early metal's d and 0.7 for a metal's p."}, "notes": ["Our DFT code projects the states on free atoms' orbitals, made orthogonal by Löwdin's method, and our own script averages over energy, so counts and shares are approximate.", "A shell's centre is the mean energy of the middle 80% of its filled states, over all its element's atoms, and its marks are the means around their 10% and 90% points. Its count includes its share of the bonds, so a formally empty shell has one too.", "Energies are from the valence-band top, and states are counted down to −17 eV. A shell may have gaps between its marks, so its centre is a mean and needn't be a level. Weight in a distant band can pull a mark far out, and the centre too.", "The shares of the highest filled and the lowest empty state are means over any states that are degenerate with them. Those within 0.3 eV can differ, since a flatter band nearby can outweigh that state.", "These states are calculated without spin–orbit coupling, which would split Po 6p.", "The remaining notes are on the crystal's structure and ground state.", "Nearly all the compounds of Po from which the hull is built are copies of like elements' compounds, so a missing competing phase is likelier than usual.", "Without spin–orbit coupling, the gap in r²SCAN+rVV10 of a compound of Pb, Bi or Po can be far wider than the real one, as it is in PbTe and Bi₂Te₃.", "With spin–orbit coupling a gap in r²SCAN+rVV10 is usually too narrow, so it needn't be nearer the real one than the gap without."], "caution": "Some of these results are doubtful; see the notes after them.", "structure": {"cell": {"a": 7.416}, "sites": [["Na", "8c", 0.25, 0.25, 0.25], ["Po", "4a", 0, 0, 0]], "relaxed_in": "r²SCAN+rVV10", "starting_structure": "a guess, made by putting other elements into another crystal's structure, with its cell estimated from like compounds, by learned potentials and a fit to DFT's volumes"}, "values": {"filled_shells": {"Po 6p": {"electrons_per_atom": 5.3, "centre_eV": -0.77, "lower_mark_eV": -1.6, "upper_mark_eV": -0.2}}, "shares_within_0.3_eV_of_the_valence_band_top_percent": {"Po 6p": 98, "the rest": 2}, "shares_within_0.3_eV_of_the_conduction_band_bottom_percent": {"Po 6p": 7, "the rest": 93}, "shares_of_the_highest_filled_state_percent": {"Po 6p": 99, "the rest": 1}, "shares_of_the_lowest_empty_state_percent": {"the rest": 100}}, "ground_state": {"method": "r²SCAN+rVV10", "program": "our DFT code", "energy_above_hull_meV_per_atom": 0, "magnetic_order": "none"}, "notes_on_the_results": {"notes": ["The rest of the states lies in shells that aren't named, such as most elements' outer s, or in no orbital, as between the atoms. At the conduction-band bottom it is so large that the named shells are a poor description. Most metals' empty p shells aren't projected on, so their neighbours' counts and shares take in part of that weight."]}, "run_times": {"this_property": ["Our DFT code, r²SCAN+rVV10 single point with density of states (3 atoms, 6×6×6 k-mesh, 13×13×13 k-mesh for the density of states): 13 s on 4 vCPUs (Intel Xeon)."]}}